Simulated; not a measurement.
{"formula": "CsNa2CuCl4", "space_group": "Cmcm", "property": "Bader charges", "method": {"name": "r²SCAN+rVV10, with Bader's analysis of the density", "program": "our DFT code", "known_error": "In our tests on over 100 crystals, our DFT code's and VASP's mean charges of an element differed by 0.01 e in the median, and by about 0.3 e at most, in perchlorates, where our DFT code's match a calculation with all the electrons."}, "notes": ["Sites are numbered by element in the order of the structure's list, and are given only where an element's atoms differ by 0.05 e or more.", "A Bader charge is not an oxidation state: in a salt it's usually smaller, and in an alloy it also counts how the atoms share the space.", "Our own script averages the atoms' charges, and gives any maximum of the density on a bond between two like atoms of a non-metal or metalloid to those atoms.", "The remaining notes are on the crystal's structure and ground state.", "r²SCAN binds monovalent Cu in halides too weakly against divalent Cu and the metal, by 0.3 to 0.5 eV for each Cu atom in our tests against measurement. So it makes the real CuCl, CuBr and CuI unstable, and halides with less Cu too stable.", "r²SCAN+rVV10 puts Cu's and Ag's filled d levels too high, so such a compound's gap is typically 1 to 2 eV too narrow, and can close."], "structure": {"cell": {"a": 4.043, "b": 14.145, "c": 13.922}, "sites": [["Cs", "4c", 0, 0.1059, 0.25], ["Na", "8f", 0, 0.3716, 0.0499], ["Cu", "4c", 0, 0.8299, 0.25], ["Cl", "4a", 0, 0, 0], ["Cl", "4c", 0, 0.4145, 0.25], ["Cl", "8f", 0, 0.2551, 0.6099]], "relaxed_in": "r²SCAN+rVV10", "starting_structure": "a calculated one from the Alexandria database"}, "values": {"mean_charges_e": {"Cs": 0.85, "Na": 0.88, "Cu": 0.61, "Cl": -0.81}, "charges_of_unlike_sites_e": {"Cl1": -0.88, "Cl2": -0.76, "Cl3": -0.79}, "mean_basin_volumes_Å3": {"Cs": 35.3, "Na": 9.3, "Cu": 14.2, "Cl": 32.7}}, "ground_state": {"method": "r²SCAN+rVV10", "program": "our DFT code", "energy_above_hull_meV_per_atom": 30, "magnetic_order": "none"}, "run_times": {"this_property": ["Our DFT code, r²SCAN+rVV10 single point with Bader charges (16 atoms, 96 k-points): 80 s on 4 vCPUs (Intel Xeon)."]}}